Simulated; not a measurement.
{"series": "Wet etching by H₂O₂, as an oxidant, with 3 further water molecules: Si–Si bonds of a centre with F in cages cut from silicon", "what_changes": "the site", "about": "These values are gathered from the members' own records, and the series may have further members that aren't given here. A pair of members is compared in the methods that have both. The methods disagree on it if two put it in opposite orders, each by more than any stated margin, and it's otherwise too close to tell if one is within that margin. Signs are counted likewise. A percentage is null where the mean size is within the margin. Agreement between methods doesn't show that they're right.", "quantities": [{"quantity": "the free-energy barrier at 25 °C, in kJ/mol, as the largest rise from the separate reactants, their complex or an intermediate", "methods_and_checks": ["Each cluster is a free molecule, whose name gives the bond that breaks after a dash, or as atoms 1 and 2 of its SMILES, and one step's rate isn't a film's etch rate. The functionals' values are def2-TZVPD single points by PySCF 2.15.1, in SMD water unless another continuum is named, on B3LYP-D4's structures, which a learned potential proposed, and with B3LYP-D4's vibrations. Any CCSD(T) is Psi4 1.11's DLPNO, with MP2's correction to the basis limit and ωB97M-V's solvation. The separate reactants are the cluster alone, and the etchant with its waters, each at 1 mol/L but for water, which is pure. Every method's barrier is along the path whose top is the lowest found by ωB97M-V, though it may start from a minimum beside that path, and every method's highest free energy is on that same path, which needn't be the lowest by the other methods. These calculations missed their check against measurements. ωB97M-V's barriers are 13 kJ/mol (17%) off on average for molecules in water, and order 49 of 53 clearly different pairs rightly, but its differences are about as far off as the measured ones are large. Against films' etch rates it's 27 kJ/mol (30%) off for Si, Ge and their compounds, and 44 (54%) too low for metals' oxides. It orders only 24 of 35 clear pairs of films rightly, and wrongly makes nitride faster than silica in dilute HF, and Ge slower than Si in H₂O₂.", "In our oxidations by peroxides, ωB97M-V is on average 14 kJ/mol (about 12% of the barrier) above CCSD(T) at 100 highest saddles whose O–O is over 1.7 Å, by up to 49, but on average level with it at 292 shorter ones. So a barrier with a long O–O is probably too high, and its choice between two mechanisms with unlike O–O lengths is unreliable.", "The products' complex is the lowest oxidised form that was found, which may lie further steps beyond the last saddle."], "members": [{"member": "SiF–Si at a corner of a ten-atom cage cut from silicon and capped with H, as on a (111) face", "note": "Oxidation in several steps.", "ωB97M-V": 87.4, "PBE0-D3(BJ)": 74.0, "r²SCAN-D4": 54.1, "LC-ωPBE-D3(BJ)": 105.4, "ωB97M-V in C-PCM": 96.6}, {"member": "SiF₂–Si on an edge of a ten-atom cage cut from silicon and capped with H, as on a (100) face", "note": "Oxidation in several steps.", "ωB97M-V": 57.7, "PBE0-D3(BJ)": 48.3, "r²SCAN-D4": 31.9, "LC-ωPBE-D3(BJ)": 74.7, "ωB97M-V in C-PCM": 67.2}, {"member": "SiF–Si across the dimer of a nine-atom cage cut from Si(100) and capped with H", "note": "Oxidation in several steps.", "ωB97M-V": 85.9, "PBE0-D3(BJ)": 71.6, "r²SCAN-D4": 49.9, "LC-ωPBE-D3(BJ)": 105.5, "ωB97M-V in C-PCM": 96.9}, {"member": "SiF–Si under the dimer of a nine-atom cage cut from Si(100) and capped with H", "note": "Oxidation in several steps.", "ωB97M-V": 84.5, "PBE0-D3(BJ)": 70.3, "LC-ωPBE-D3(BJ)": 103.1, "ωB97M-V in C-PCM": 97.3}]}, {"quantity": "the path's highest free energy above the separate reactants at 25 °C, in kJ/mol", "methods_and_checks": ["Each cluster is a free molecule, whose name gives the bond that breaks after a dash, or as atoms 1 and 2 of its SMILES, and one step's rate isn't a film's etch rate. The functionals' values are def2-TZVPD single points by PySCF 2.15.1, in SMD water unless another continuum is named, on B3LYP-D4's structures, which a learned potential proposed, and with B3LYP-D4's vibrations. Any CCSD(T) is Psi4 1.11's DLPNO, with MP2's correction to the basis limit and ωB97M-V's solvation. The separate reactants are the cluster alone, and the etchant with its waters, each at 1 mol/L but for water, which is pure. Every method's barrier is along the path whose top is the lowest found by ωB97M-V, though it may start from a minimum beside that path, and every method's highest free energy is on that same path, which needn't be the lowest by the other methods. These calculations missed their check against measurements. ωB97M-V's barriers are 13 kJ/mol (17%) off on average for molecules in water, and order 49 of 53 clearly different pairs rightly, but its differences are about as far off as the measured ones are large. Against films' etch rates it's 27 kJ/mol (30%) off for Si, Ge and their compounds, and 44 (54%) too low for metals' oxides. It orders only 24 of 35 clear pairs of films rightly, and wrongly makes nitride faster than silica in dilute HF, and Ge slower than Si in H₂O₂.", "In our oxidations by peroxides, ωB97M-V is on average 14 kJ/mol (about 12% of the barrier) above CCSD(T) at 100 highest saddles whose O–O is over 1.7 Å, by up to 49, but on average level with it at 292 shorter ones. So a barrier with a long O–O is probably too high, and its choice between two mechanisms with unlike O–O lengths is unreliable.", "The products' complex is the lowest oxidised form that was found, which may lie further steps beyond the last saddle."], "members": [{"member": "SiF–Si at a corner of a ten-atom cage cut from silicon and capped with H, as on a (111) face", "ωB97M-V": 87.4, "PBE0-D3(BJ)": 74.0, "r²SCAN-D4": 54.1, "LC-ωPBE-D3(BJ)": 105.4, "ωB97M-V in C-PCM": 96.6}, {"member": "SiF₂–Si on an edge of a ten-atom cage cut from silicon and capped with H, as on a (100) face", "ωB97M-V": 57.7, "PBE0-D3(BJ)": 48.3, "r²SCAN-D4": 31.9, "LC-ωPBE-D3(BJ)": 74.7, "ωB97M-V in C-PCM": 67.2}, {"member": "SiF–Si across the dimer of a nine-atom cage cut from Si(100) and capped with H", "ωB97M-V": 85.9, "PBE0-D3(BJ)": 71.6, "r²SCAN-D4": 49.9, "LC-ωPBE-D3(BJ)": 105.5, "ωB97M-V in C-PCM": 96.9}, {"member": "SiF–Si under the dimer of a nine-atom cage cut from Si(100) and capped with H", "ωB97M-V": 84.5, "PBE0-D3(BJ)": 70.3, "LC-ωPBE-D3(BJ)": 103.1, "ωB97M-V in C-PCM": 97.3}]}, {"quantity": "the free energy of the whole reaction with the neutral reagent, between separate molecules with no explicit water at 25 °C, in kJ/mol", "methods_and_checks": ["Each cluster is a free molecule, whose name gives the bond that breaks after a dash, or as atoms 1 and 2 of its SMILES, and one step's rate isn't a film's etch rate. The functionals' values are def2-TZVPD single points by PySCF 2.15.1, in SMD water unless another continuum is named, on B3LYP-D4's structures, which a learned potential proposed, and with B3LYP-D4's vibrations. Any CCSD(T) is Psi4 1.11's DLPNO, with MP2's correction to the basis limit and ωB97M-V's solvation. The separate reactants are the cluster alone, and the etchant with its waters, each at 1 mol/L but for water, which is pure.", "Against eight measured equilibria, ωB97M-V's net reactions are 28 kJ/mol (109%) too favourable for the four in which HF replaces a borate's OH, and 6 (47%) off on average for the rest."], "members": [{"member": "SiF–Si at a corner of a ten-atom cage cut from silicon and capped with H, as on a (111) face", "ωB97M-V": -499.6, "PBE0-D3(BJ)": -473.5, "r²SCAN-D4": -488.8, "LC-ωPBE-D3(BJ)": -488.4, "CCSD(T)": -505.9, "ωB97M-V in C-PCM": -501.8}, {"member": "SiF₂–Si on an edge of a ten-atom cage cut from silicon and capped with H, as on a (100) face", "ωB97M-V": -519.0, "PBE0-D3(BJ)": -493.5, "r²SCAN-D4": -509.1, "LC-ωPBE-D3(BJ)": -508.3, "CCSD(T)": -526.3, "ωB97M-V in C-PCM": -521.2}, {"member": "SiF–Si across the dimer of a nine-atom cage cut from Si(100) and capped with H", "ωB97M-V": -506.6, "PBE0-D3(BJ)": -481.2, "r²SCAN-D4": -497.1, "LC-ωPBE-D3(BJ)": -498.6, "CCSD(T)": -512.7, "ωB97M-V in C-PCM": -508.6}, {"member": "SiF–Si under the dimer of a nine-atom cage cut from Si(100) and capped with H", "ωB97M-V": -507.9, "PBE0-D3(BJ)": -482.0, "r²SCAN-D4": -497.7, "LC-ωPBE-D3(BJ)": -498.6, "CCSD(T)": -514.0, "ωB97M-V in C-PCM": -510.0}], "agreement": {"margin": 4.0, "all methods": {"on_each_member's_sign": {"agree": 4, "disagree": 0}, "on_each_pair's_order": {"agree": 5, "disagree": 0, "too_close_to_tell": 1}}, "PBE0-D3(BJ) against ωB97M-V": {"on_each_member's_sign": {"agree": 4, "disagree": 0}, "on_each_pair's_order": {"agree": 5, "disagree": 0, "too_close_to_tell": 1}, "mean_difference": 25.7, "mean_absolute_difference_as_percent_of_the_mean_size": 5.1, "mean_absolute_difference_in_changes_between_members_as_percent_of_their_mean_size": 4.2}, "r²SCAN-D4 against ωB97M-V": {"on_each_member's_sign": {"agree": 4, "disagree": 0}, "on_each_pair's_order": {"agree": 5, "disagree": 0, "too_close_to_tell": 1}, "mean_difference": 10.1, "mean_absolute_difference_as_percent_of_the_mean_size": 2.0, "mean_absolute_difference_in_changes_between_members_as_percent_of_their_mean_size": 7.1}, "LC-ωPBE-D3(BJ) against ωB97M-V": {"on_each_member's_sign": {"agree": 4, "disagree": 0}, "on_each_pair's_order": {"agree": 5, "disagree": 0, "too_close_to_tell": 1}, "mean_difference": 9.8, "mean_absolute_difference_as_percent_of_the_mean_size": 1.9, "mean_absolute_difference_in_changes_between_members_as_percent_of_their_mean_size": 18.5}, "CCSD(T) against ωB97M-V": {"on_each_member's_sign": {"agree": 4, "disagree": 0}, "on_each_pair's_order": {"agree": 5, "disagree": 0, "too_close_to_tell": 1}, "mean_difference": -6.45, "mean_absolute_difference_as_percent_of_the_mean_size": 1.3, "mean_absolute_difference_in_changes_between_members_as_percent_of_their_mean_size": 6.4}, "ωB97M-V in C-PCM against ωB97M-V": {"on_each_member's_sign": {"agree": 4, "disagree": 0}, "on_each_pair's_order": {"agree": 5, "disagree": 0, "too_close_to_tell": 1}, "mean_difference": -2.13, "mean_absolute_difference_as_percent_of_the_mean_size": 0.4, "mean_absolute_difference_in_changes_between_members_as_percent_of_their_mean_size": 1.2}}}]}